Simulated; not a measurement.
{"formula": "C6H28As4N2O20Zn4", "space_group": "P-1", "property": "effective masses", "method": {"name": "r²SCAN+rVV10 without spin–orbit coupling or phonons, as the bare bands' conductivity masses, averaged over each edge's carriers at 300 K", "program": "The DFT code and BoltzTraP2 26.3.1", "known_error": "We have no test on bands as narrow as its holes', whose masses depend strongly on the functional, and whose real carriers often hop as small polarons, while in our tests the electrons' masses of 12 semiconductors were 8% off HSE06's."}, "notes": ["A carrier's mass is the harmonic mean over directions.", "The distance to the next band is the least at one k-point, among the states within 0.1 eV of the edge.", "Values are capped at 50 mₑ. A heavier mass is only rough, and the interpolation's noise can make it far too light.", "Coordinates of k are in the reciprocal axes of the conventional cell.", "The remaining notes are on the crystal's structure and ground state.", "The gap in r²SCAN+rVV10 is typically 20 to 30% too narrow, by our tests."], "caution": "Some of these results are doubtful; see the notes after them.", "structure": {"cell": {"a": 6.604, "b": 7.986, "c": 11.231, "alpha": 103.08, "beta": 101.04, "gamma": 96.36}, "sites": [["N", "2i", 0.2061, 0.2026, 0.0564], ["H", "2i", -0.0004, 0.6877, 0.7042], ["H", "2i", 0.0636, 0.6789, 0.9605], ["H", "2i", 0.0609, 0.3028, 0.9088], ["H", "2i", 0.1169, -0.0018, 0.893], ["H", "2i", 0.1735, 0.4587, 0.0554], ["H", "2i", 0.2099, 0.94, 0.0368], ["H", "2i", 0.2126, 0.225, 0.1538], ["H", "2i", 0.2499, 0.1607, 0.7352], ["H", "2i", 0.3144, 0.7624, 0.2529], ["H", "2i", 0.4204, 0.0359, 0.7433], ["H", "2i", 0.4317, 0.2076, 0.9469], ["H", "2i", 0.4754, 0.633, 0.2303], ["H", "2i", 0.4941, 0.3694, 0.093], ["H", "2i", 0.4873, 0.8509, 0.9077], ["Zn", "2i", 0.1579, 0.8846, 0.5494], ["Zn", "2i", 0.3389, 0.5629, 0.4082], ["C", "2i", 0.0843, 0.3299, 0.0103], ["C", "2i", 0.1109, 0.0185, 0.9919], ["C", "2i", 0.4275, 0.2343, 0.0458], ["As", "2i", 0.1797, 0.4596, 0.656], ["As", "2i", 0.3212, 0.1283, 0.3703], ["O", "2i", 0.0596, 0.6448, 0.4269], ["O", "2i", 0.143, 0.0685, 0.4499], ["O", "2i", 0.1517, 0.6745, 0.7154], ["O", "2i", 0.2407, 0.2941, 0.3083], ["O", "2i", 0.2658, 0.0364, 0.727], ["O", "2i", 0.2744, 0.3773, 0.775], ["O", "2i", 0.3306, 0.9672, 0.2471], ["O", "2i", 0.3312, 0.6375, 0.2435], ["O", "2i", 0.3526, 0.4659, 0.5651], ["O", "2i", 0.44, 0.8135, 0.5308]], "relaxed_in": "r²SCAN+rVV10", "starting_structure": "a measured one from the Crystallography Open Database"}, "values": {"electron_mass_mₑ": 0.66, "electron_masses_by_direction_mₑ": {"at 11° from a": 0.43, "at 4° from b": 0.51, "normal to the ab plane": 3.5}, "electron_mass_within_layers_mₑ": 0.47, "electron_density_of_states_mass_mₑ": 0.82, "effective_density_of_conduction_states_at_300_K_per_cm3": 1.9e+19, "conduction_bottom_at": "Γ", "distance_to_the_next_conduction_band_eV": 1.52, "hole_mass_mₑ": 14, "hole_masses_by_direction_mₑ": {"at 11° from [1−10]": 9.0, "at 22° from [110]": 10, "normal to the ab plane": "over 50"}, "hole_mass_within_layers_mₑ": 9.5, "hole_density_of_states_mass_mₑ": 13, "effective_density_of_valence_states_at_300_K_per_cm3": 1.1e+21, "valence_top_at": "zone-boundary point k = (−0.5, 0.5, 0.5)", "distance_to_the_next_valence_band_eV": 0.0}, "ground_state": {"method": "r²SCAN+rVV10", "program": "dft", "energy_above_hull_meV_per_atom": 102, "magnetic_order": "none"}, "notes_on_the_results": {"notes": ["Holes, whose edge lies at the zone-boundary point k = (−0.5, 0.5, 0.5): 8.99 mₑ at 11° from [1−10], 10.1 at 22° from [110] and 120 normal to the ab plane, with a harmonic mean of 13.7. Within the layers the mass runs from 8.99 mₑ at 11° from [1−10] to 10.1 at 22° from [110], with a harmonic mean of 9.49. Their density-of-states mass, with all bands and valleys, is 12.5 mₑ. At the edge's own wavevector, the next band lies 0.10 eV lower. Among the states within 0.1 eV of the edge, that vertical distance falls to zero.", "HSE06 puts the valence top near k = (−0.33, 0.25, 0.17), so the holes' masses may differ from these."]}, "run_times": {"this_property": ["r²SCAN+rVV10 single point with band energies, 6 runs (64 atoms, 20 k-points): from 11 s (bands at 1 k-point) to 1.8 min (bands at 320 k-points) on 16 vCPUs (AMD EPYC), summing to 5.4 min.", "BoltzTraP2, band interpolation and Boltzmann transport (64 atoms, 6 bands, 581 irreducible k-points): 6 s on 4 vCPUs (AMD EPYC).", "Together these used 86 vCPU-minutes."]}}